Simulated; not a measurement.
{"formula": "Sr4GaAs4", "space_group": "P4_2/nmc", "property": "Bader charges", "method": {"name": "r²SCAN+rVV10, with Bader's analysis of the density", "program": "our DFT code", "known_error": "In our tests on over 100 crystals, our DFT code's and VASP's mean charges of an element differed by 0.01 e in the median, and by about 0.3 e at most, in perchlorates, where our DFT code's match a calculation with all the electrons."}, "notes": ["A Bader charge is not an oxidation state: in a salt it's usually smaller, and in an alloy it also counts how the atoms share the space.", "Our own script averages the atoms' charges, and gives any maximum of the density on a bond between two like atoms of a non-metal or metalloid to those atoms.", "Electrons between the atoms, as in an electride, count as an atom's unless the density has a maximum there."], "values": {"mean_charges_e": {"Sr": 1.42, "Ga": 0.44, "As": -1.53}, "mean_basin_volumes_Å3": {"Sr": 20.4, "Ga": 15.2, "As": 40.9}}, "structure": {"origin_choice": 2, "cell": {"a": 8.95, "c": 6.505}, "sites": [["Sr", "8g", 0.25, 0.0166, 0.5572], ["Ga", "2a", 0.75, 0.25, 0.75], ["As", "8g", 0.25, 0.5165, 0.0423]], "relaxed_in": "r²SCAN+rVV10", "starting_structure": "a calculated one from the Alexandria database"}, "ground_state": {"method": "r²SCAN+rVV10", "program": "our DFT code", "energy_above_hull_meV_per_atom": 56, "magnetic_order": "none"}, "run_times": {"this_property": ["Our DFT code, r²SCAN+rVV10 single point with Bader charges (18 atoms, 160 k-points): 28 s on 16 vCPUs (Intel Xeon)."]}}